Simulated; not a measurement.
{"material": "amorphous SiO₂/largely crystalline HfO₂ with an oxide layer of 50% Al and 50% Zr", "family": "dipole layers between amorphous silica and largely crystalline hafnia", "design": {"dopant": "Al", "codopant": "Zr", "share": 50}, "added_cations_1e14_per_cm2": {"Al": 3.63, "Zr": 3.63}, "method": "Learned potentials made this structure. NEP89 quenched the two films, and PET-MAD relaxed them, and then, with every mass set to 25 u, melted the middle of the stack at 5000 K, held it at 3200 K for 4.5 ps, cooled it to 1400 K in 9 ps and then to 100 K, and relaxed it. r²SCAN at 500 eV (PAW, Γ point, dipole correction) then relaxed it for up to 12 steps, towards 0.12 eV/Å. Atoms tagged 0 stayed where the potentials put them, and those tagged 2 moved as one body. The undoped stacks' and crystalline oxides' values were calculated beforehand in the DFT code, with the same PAW files. A threshold shift is the vacuum step of a blank, which is the same stack with a layer of HfO₂, less this stack's.", "check_against_measurements": "This method missed its check: for six elements, differences between mean shifts were 0.32 V off, where 0.25 was allowed and predicting no change gives 0.44. That supports a large change's direction, and not its size. The other quantities are unchecked. Measured with Al alone, in other stacks: +40 mV for each 10¹⁴/cm² (Suarez-Segovia et al., IEEE Electron Device Letters), and +0.12 V for 0.56 nm of its oxide (Zheng et al., IEEE Transactions on Electron Devices, 2022). No measured shift was compared for Zr.", "limits": "There is no silicon channel, gate metal or fixed charge, and the layer was put at the interface by hand. The potentials have no explicit long-range electrostatics. PET-MAD's energies favour large dipoles more than r²SCAN's do, so it probably exaggerates differences between layers. The slab's free faces can set its gap. The melt's height is fixed by an assumed volume for each oxide, which the added thickness mostly repeats.", "note": "This is one small glass. Its step scatters from glass to glass by 0.6 to 1.2 V, depending on the layer, so only the mean of many is a prediction. A state's shares are as the DFT code divides it among the atoms, and another division would give other shares.", "zero_of_the_shifts": "The blank only adds HfO₂ to HfO₂, which should shift nothing, yet its vacuum step lies 0.26 ± 0.05 V from that of the stack with no layer, for an unknown cause. So the zero of these shifts is unsure by about that much, and those from the blank were mostly more negative than the measured ones.", "threshold_shift_of_all_cells_V": {"mean": 0.092, "standard_error": 0.076, "cells": 128, "mean_from_the_stack_with_no_layer": 0.357}, "r2SCAN": {"vacuum_step_hafnia_less_silica_eV": -1.602, "slab_gap_eV": 3.418, "highest_filled_state_shares": {"Si": 0.01, "O": 0.94, "Hf": 0.01, "Al": 0.04, "Zr": 0.0}, "lowest_empty_state_shares": {"Si": 0.0, "O": 0.33, "Hf": 0.13, "Al": 0.0, "Zr": 0.53}, "threshold_shift_V": -0.23, "largest_force_left_eV_per_angstrom": 0.084, "dopants": {"Al": {"effective_coordination_number": 3.96, "oxygen_bond_angstrom": 1.785, "share_of_its_oxygens_on_Si": 0.36, "share_of_its_oxygens_on_Hf": 0.43}, "Zr": {"effective_coordination_number": 4.6, "oxygen_bond_angstrom": 2.031, "share_of_its_oxygens_on_Si": 0.33, "share_of_its_oxygens_on_Hf": 0.4}}, "Si_O_Si_bridges": 43, "oxygens_on_one_Si": 10, "O_O_bonds": 0}, "structure_from_the_learned_potentials": {"cell_angstrom": [10.5, 10.5, 29.0], "elements": "Si O O O O Si O Si O O O O O O O O Si O O O O Si Si O Si Si Si Si O O O O O O O O O Si O O O Si Si O O O Si O Si Si Si Si O O Si O O O O O O O Si Si O O Si Si O Si O O Hf O O O Hf O O Hf O Hf Hf Hf O O O Hf Hf Hf O O O O O O O O O O O Hf O Hf Hf O O O Hf Hf O Hf O Hf O O O O O Hf Hf O O O O O Hf O O O O Hf Hf O Hf O O O O O O O Hf Hf O O Al Zr O Zr O Al O O O O O O O O Al O Al Zr O Zr", "tags": "1111100110011010000000000111011101111111110010011001101101101011000000012121111111212112121212121221222211211111112122222122211122122111222212221111111111111111111111", "positions_angstrom": [[1.504, 8.803, 12.625], [6.892, 4.822, 11.748], [6.056, 0.99, 14.355], [1.867, 7.387, 11.89], [4.172, 0.124, 10.405], [8.188, 0.898, 6.841], [1.486, 5.811, 5.192], [2.775, 0.515, 11.065], [0.54, 5.251, 12.566], [5.612, 6.841, 7.188], [10.018, 4.666, 8.451], [7.509, 2.656, 9.833], [10.162, 4.036, 14.921], [2.063, 1.444, 7.812], [8.885, 9.175, 10.299], [3.98, 1.221, 5.863], [5.26, 0.381, 6.434], [0.76, 6.857, 7.507], [5.217, 0.581, 8.034], [10.128, 4.132, 5.945], [8.543, 2.496, 7.167], [6.962, 6.324, 7.987], [1.515, 7.2, 6.101], [6.756, 0.891, 6.029], [4.861, 9.972, 9.143], [1.641, 5.803, 11.484], [9.095, 2.243, 10.306], [7.294, 2.031, 14.672], [9.312, 0.175, 5.866], [2.814, 2.106, 11.316], [9.211, 3.829, 10.827], [4.909, 3.366, 12.501], [3.102, 7.544, 6.315], [10.48, 9.314, 12.36], [1.785, 2.869, 16.33], [2.533, 10.025, 12.3], [6.266, 9.393, 9.744], [2.654, 3.578, 15.172], [1.603, 0.051, 10.048], [10.254, 1.703, 9.231], [6.95, 5.371, 9.359], [6.164, 4.248, 13.075], [1.259, 4.335, 5.905], [4.125, 8.691, 8.45], [1.359, 5.75, 9.878], [7.865, 5.227, 7.121], [2.407, 1.551, 6.182], [10.41, 6.643, 14.713], [0.518, 5.261, 14.191], [0.943, 5.465, 8.328], [9.067, 4.085, 7.2], [7.751, 9.159, 9.15], [7.828, 9.613, 12.648], [0.387, 9.993, 7.731], [9.098, 9.942, 11.723], [7.288, 3.233, 13.648], [1.448, 0.438, 5.486], [1.165, 0.842, 18.252], [5.84, 5.025, 17.534], [7.754, 7.709, 8.42], [9.141, 1.065, 11.441], [8.077, 10.421, 8.186], [7.611, 4.253, 10.406], [3.314, 3.312, 12.294], [0.643, 8.482, 5.548], [5.111, 9.277, 6.109], [0.287, 9.986, 6.108], [4.492, 8.036, 6.993], [2.027, 2.975, 5.448], [0.948, 0.635, 8.732], [1.867, 4.512, 7.408], [2.889, 4.777, 11.719], [8.445, 9.662, 22.27], [8.379, 4.334, 18.423], [4.565, 9.656, 23.756], [6.012, 2.777, 19.393], [10.183, 0.904, 19.686], [8.7, 1.34, 14.71], [6.23, 0.695, 17.962], [2.109, 6.178, 18.556], [7.579, 8.441, 15.304], [4.851, 7.878, 19.683], [0.611, 0.901, 23.367], [2.094, 9.501, 18.409], [7.33, 0.914, 21.986], [8.681, 6.231, 20.066], [5.116, 9.751, 15.912], [5.862, 0.908, 23.38], [7.377, 6.201, 18.3], [3.202, 6.147, 22.276], [3.446, 9.813, 19.983], [1.756, 9.649, 23.794], [3.456, 6.161, 20.153], [4.565, 6.15, 23.757], [3.408, 7.842, 18.278], [1.757, 6.146, 23.794], [10.279, 9.394, 16.171], [7.01, 6.162, 23.808], [1.76, 2.647, 23.793], [0.755, 6.12, 20.045], [4.615, 4.406, 21.792], [0.613, 7.899, 23.371], [4.611, 0.904, 21.795], [0.612, 4.399, 23.37], [2.168, 2.64, 18.299], [6.76, 2.453, 16.214], [4.568, 2.658, 23.749], [5.971, 6.088, 19.887], [7.731, 2.401, 18.142], [10.07, 7.862, 19.694], [3.211, 4.451, 18.259], [4.858, 0.989, 19.676], [0.916, 7.802, 18.095], [9.972, 4.435, 19.71], [9.858, 0.913, 21.783], [3.504, 2.612, 20.116], [9.862, 7.907, 21.787], [4.615, 7.898, 21.798], [9.815, 9.662, 23.741], [5.862, 4.409, 23.382], [8.448, 6.162, 22.276], [2.026, 5.058, 14.834], [7.333, 7.91, 21.99], [7.011, 2.66, 23.802], [7.008, 9.66, 23.799], [8.675, 9.538, 20.187], [4.808, 4.449, 19.551], [5.964, 9.698, 20.003], [2.084, 0.899, 21.979], [9.816, 6.157, 23.749], [8.748, 2.532, 20.098], [8.446, 2.663, 22.271], [3.201, 9.65, 22.277], [8.723, 7.985, 18.088], [7.416, 9.567, 18.608], [8.557, 5.887, 16.562], [9.86, 4.41, 21.786], [2.088, 7.897, 21.986], [7.332, 4.416, 21.991], [2.084, 4.398, 21.98], [0.727, 2.808, 19.729], [9.818, 2.658, 23.743], [5.864, 7.906, 23.384], [3.2, 2.65, 22.272], [4.845, 8.384, 13.71], [0.676, 9.575, 19.939], [10.152, 2.136, 15.31], [5.059, 1.174, 16.322], [6.223, 7.946, 18.151], [6.457, 9.427, 14.068], [3.756, 1.31, 17.919], [5.076, 5.104, 15.899], [0.482, 4.865, 17.85], [9.431, 2.728, 16.88], [0.844, 1.06, 14.735], [2.534, 9.719, 16.415], [1.81, 8.69, 14.238], [8.746, 0.654, 18.262], [4.016, 6.51, 15.992], [2.648, 2.882, 13.71], [9.635, 4.488, 16.695], [5.789, 5.227, 14.285], [1.143, 10.019, 15.339], [9.29, 7.769, 15.94], [4.2, 3.498, 15.727], [3.716, 8.29, 15.324]]}, "structure_after_r2SCAN": {"cell_angstrom": [10.5, 10.5, 29.0], "elements": "Si O O O O Si O Si O O O O O O O O Si O O O O Si Si O Si Si Si Si O O O O O O O O O Si O O O Si Si O O O Si O Si Si Si Si O O Si O O O O O O O Si Si O O Si Si O Si O O Hf O O O Hf O O Hf O Hf Hf Hf O O O Hf Hf Hf O O O O O O O O O O O Hf O Hf Hf O O O Hf Hf O Hf O Hf O O O O O Hf Hf O O O O O Hf O O O O Hf Hf O Hf O O O O O O O Hf Hf O O Al Zr O Zr O Al O O O O O O O O Al O Al Zr O Zr", "tags": "1111100110011010000000000111011101111111110010011001101101101011000000012121111111212112121212121221222211211111112122222122211122122111222212221111111111111111111111", "positions_angstrom": [[1.46, 8.744, 12.582], [6.76, 4.692, 11.706], [6.013, 0.878, 14.309], [1.817, 7.334, 11.844], [4.159, 0.12, 10.404], [8.188, 0.898, 6.841], [1.486, 5.811, 5.192], [2.746, 0.463, 11.059], [0.519, 5.169, 12.552], [5.612, 6.841, 7.188], [10.018, 4.666, 8.451], [7.49, 2.608, 9.796], [10.063, 3.904, 14.885], [2.063, 1.444, 7.812], [8.87, 9.158, 10.292], [3.98, 1.221, 5.863], [5.26, 0.381, 6.434], [0.76, 6.857, 7.507], [5.217, 0.581, 8.034], [10.128, 4.132, 5.945], [8.543, 2.496, 7.167], [6.962, 6.324, 7.987], [1.515, 7.2, 6.101], [6.756, 0.891, 6.029], [4.861, 9.972, 9.143], [1.62, 5.742, 11.482], [9.07, 2.214, 10.305], [7.261, 1.906, 14.629], [9.312, 0.175, 5.866], [2.735, 2.054, 11.312], [9.156, 3.804, 10.83], [4.822, 3.211, 12.557], [3.102, 7.544, 6.315], [10.448, 9.282, 12.337], [1.632, 2.734, 16.288], [2.512, 9.955, 12.284], [6.264, 9.395, 9.743], [2.518, 3.485, 15.165], [1.597, -0.001, 10.025], [10.254, 1.693, 9.248], [6.96, 5.359, 9.357], [6.106, 4.093, 13.058], [1.259, 4.335, 5.905], [4.125, 8.691, 8.45], [1.372, 5.694, 9.876], [7.865, 5.227, 7.121], [2.407, 1.551, 6.182], [10.26, 6.528, 14.656], [0.41, 5.152, 14.176], [0.943, 5.465, 8.328], [9.067, 4.085, 7.2], [7.744, 9.159, 9.143], [7.802, 9.549, 12.65], [0.387, 9.993, 7.731], [9.062, 9.912, 11.72], [7.264, 3.082, 13.57], [1.448, 0.438, 5.486], [1.055, 0.651, 18.205], [5.705, 4.832, 17.516], [7.754, 7.709, 8.42], [9.099, 1.036, 11.441], [8.077, 10.421, 8.186], [7.559, 4.196, 10.384], [3.236, 3.246, 12.299], [0.643, 8.482, 5.548], [5.111, 9.277, 6.109], [0.287, 9.986, 6.108], [4.492, 8.036, 6.993], [2.027, 2.975, 5.448], [0.948, 0.635, 8.732], [1.867, 4.512, 7.408], [2.881, 4.734, 11.74], [8.31, 9.471, 22.211], [8.243, 4.161, 18.371], [4.429, 9.464, 23.697], [5.884, 2.592, 19.347], [10.069, 0.729, 19.631], [8.664, 1.216, 14.708], [6.126, 0.541, 17.882], [1.963, 5.989, 18.524], [7.408, 8.348, 15.324], [4.719, 7.694, 19.629], [0.475, 0.71, 23.308], [1.956, 9.295, 18.366], [7.195, 0.722, 21.928], [8.546, 6.049, 20.007], [4.969, 9.658, 15.807], [5.726, 0.717, 23.322], [7.246, 6.023, 18.263], [3.067, 5.955, 22.217], [3.316, 9.628, 19.922], [1.62, 9.457, 23.735], [3.328, 5.963, 20.102], [4.429, 5.959, 23.699], [3.271, 7.638, 18.244], [1.622, 5.955, 23.736], [10.16, 9.215, 16.121], [6.874, 5.971, 23.749], [1.624, 2.456, 23.735], [0.622, 5.936, 20.025], [4.479, 4.215, 21.734], [0.477, 7.708, 23.312], [4.475, 0.712, 21.736], [0.476, 4.208, 23.311], [2.057, 2.437, 18.255], [6.68, 2.347, 16.153], [4.432, 2.467, 23.69], [5.842, 5.903, 19.847], [7.628, 2.22, 18.091], [9.93, 7.68, 19.642], [3.066, 4.268, 18.21], [4.734, 0.812, 19.61], [0.771, 7.608, 18.053], [9.844, 4.254, 19.652], [9.722, 0.722, 21.724], [3.368, 2.414, 20.053], [9.726, 7.716, 21.728], [4.479, 7.707, 21.739], [9.679, 9.471, 23.682], [5.726, 4.217, 23.324], [8.312, 5.971, 22.217], [1.894, 4.981, 14.892], [7.197, 7.719, 21.931], [6.875, 2.469, 23.744], [6.872, 9.469, 23.741], [8.524, 9.334, 20.127], [4.681, 4.272, 19.49], [5.832, 9.53, 19.93], [1.948, 0.708, 21.92], [9.681, 5.966, 23.69], [8.629, 2.353, 20.038], [8.31, 2.472, 22.213], [3.065, 9.458, 22.218], [8.588, 7.805, 18.029], [7.281, 9.392, 18.54], [8.394, 5.717, 16.5], [9.724, 4.219, 21.728], [1.953, 7.706, 21.927], [7.197, 4.224, 21.933], [1.949, 4.207, 21.922], [0.606, 2.635, 19.664], [9.683, 2.467, 23.684], [5.728, 7.715, 23.326], [3.065, 2.459, 22.213], [4.766, 8.244, 13.638], [0.535, 9.39, 19.888], [10.134, 1.994, 15.312], [4.968, 1.067, 16.252], [6.085, 7.761, 18.109], [6.363, 9.316, 14.004], [3.653, 1.14, 17.839], [4.992, 4.943, 15.867], [0.318, 4.74, 17.807], [9.355, 2.569, 16.869], [0.798, 0.889, 14.716], [2.407, 9.505, 16.392], [1.736, 8.556, 14.185], [8.636, 0.469, 18.218], [3.984, 6.379, 15.933], [2.487, 2.847, 13.682], [9.487, 4.332, 16.651], [5.766, 5.052, 14.291], [1.032, 9.836, 15.31], [9.127, 7.618, 15.895], [4.066, 3.364, 15.704], [3.632, 8.14, 15.252]]}, "run_times": ["melt and quench of 2 cells with the learned potential PET-MAD, 64 runs (166 atoms): 2,160 to 4,729 s each on 4 vCPUs (Intel Xeon).", "r²SCAN relaxation, 128 runs (166 atoms): 83 to 837 s each on 16 vCPUs (AMD EPYC, Intel Xeon).", "HSE06 single point, 4 runs (166 atoms): 379 to 714 s each on 16 vCPUs (AMD EPYC, Intel Xeon)."]}